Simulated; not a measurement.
{"formula": "Sr2CuZn5", "space_group": "Cmcm", "property": "relaxed structure and formation energy", "method": {"name": "r²SCAN", "program": "dft", "known_error": "On alloys and other crystals with few anions or none in our tests, it missed measured formation enthalpies by 0.05 eV per atom and volumes by 1.5% on average. Its competing phases and elements may have used any of our builds. Put on one zero, their energies agreed within 0.13 meV per atom in nine of ten, but about one magnetic run in fifty ended in another state."}, "notes": ["A learned potential took the relaxation's first steps, and DFT finished it. No distortion of lower symmetry was looked for, except any that an order of spins or orbitals brings, so the crystal may be unstable against one.", "The hull is built from a list of measured and predicted phases of these elements, in the same method. Most of those were relaxed by a learned potential and then loosely by DFT, which in a few left the potential's cell as it was.", "In our tests the cohesive energies of 22 transition metals missed by 0.4 eV per atom on average, and a compound carries its elements' errors in proportion.", "The states at the Fermi level are averaged over about 0.1 eV.", "A label such as Sr1 counts that element's sites, in the structure's order.", "The formation energy is relative to fcc Sr (ferromagnetic in r²SCAN, unlike the real metal; the moments lower that metal by about 8 meV per Sr atom), fcc Cu and hcp Zn.", "Our list of phases has no other structure of this formula, so none was compared."], "values": {"formation_energy_eV_per_atom": -0.172, "energy_above_hull_meV_per_atom": 62, "cohesive_energy_eV_per_atom": 2.03, "band_gap_eV": 0.0, "states_at_fermi_level_per_eV_per_atom": 0.48, "unenhanced_sommerfeld_coefficient_mJ_per_K2_per_mol_of_atoms": 1.13, "density_g_per_cm3": 5.56, "volume_Å3_per_atom": 21.1, "magnetic_order": "none", "dimensions_of_bonding": 3, "is_polar": false, "nearest_neighbours_Å": {"Zn–Zn": 2.51, "Cu–Zn": 2.56, "Sr–Zn": 3.19}, "neighbours": {"Sr1": "10 Zn (2 at 3.19, 4 at 3.39 and 4 at 3.54 Å) and 4 Cu at 3.35 Å", "Sr2": "13 Zn at 3.19 to 3.42 Å and 2 Cu at 3.25 Å", "Cu": "3 Zn (1 at 2.56 and 2 at 2.58 Å) and 6 Sr (2 at 3.25 and 4 at 3.35 Å)", "Zn1": "1 Cu at 2.56 Å, 6 Zn (2 at 2.61 and 4 at 2.97 Å) and 5 Sr (1 at 3.41 and 4 at 3.54 Å)", "Zn2": "6 Zn at 2.51 to 2.97 Å and 4 Sr (1 at 3.19, 2 at 3.22 and 1 at 3.28 Å)", "Zn3": "4 Zn (2 at 2.58, 1 at 2.61 and 1 at 2.89 Å), 1 Cu at 2.58 Å and 5 Sr (2 at 3.19, 2 at 3.39 and 1 at 3.42 Å)"}, "lowest_mixture_of_other_formulas": [{"formula": "SrZn2", "space_group": "Imma", "share_of_atoms": 0.5, "formation_energy_eV_per_atom": -0.246, "structure_is_from": "the Materials Project"}, {"formula": "SrCu2Zn3", "space_group": "Cmcm", "share_of_atoms": 0.375, "formation_energy_eV_per_atom": -0.209, "structure_is_from": "Alexandria"}, {"formula": "SrZn5", "space_group": "Pnma", "share_of_atoms": 0.125, "formation_energy_eV_per_atom": -0.26, "structure_is_from": "the Materials Project"}], "energy_above_that_mixture_meV_per_atom": 62}, "structure": {"cell": {"a": 4.501, "b": 16.62, "c": 9.026}, "sites": [["Sr", "4a", 0, 0, 0], ["Sr", "4c", 0, 0.2022, 0.25], ["Cu", "4c", 0, 0.5613, 0.25], ["Zn", "4c", 0, 0.4074, 0.25], ["Zn", "8f", 0, 0.182, 0.6111], ["Zn", "8f", 0, 0.3481, 0.5176]], "relaxed_in": "r²SCAN", "before_relaxation": {"source": "a calculated one from the Alexandria database", "space_group": "Cmcm", "cell": {"a": 4.584, "b": 16.629, "c": 9.197}, "sites": [["Sr", "4a", 0, 0, 0], ["Sr", "4c", 0, 0.2013, 0.25], ["Cu", "4c", 0, 0.5622, 0.25], ["Zn", "4c", 0, 0.4078, 0.25], ["Zn", "8f", 0, 0.1856, 0.6108], ["Zn", "8f", 0, 0.3477, 0.5194]]}}, "notes_on_the_results": {"notes": ["No lower state came from starting with parallel spins."]}, "run_times": {"relaxation_and_ground_state": ["The learned potential PET-MAD, first guess at the structure, which DFT may not use (16 atoms): 10 s on 4 vCPUs (AMD EPYC).", "r²SCAN single point, 2 runs (16 atoms): 26 s (120 k-points, light settings) and 38 s (45 k-points, spin-polarised) on 4 vCPUs (Intel Xeon).", "r²SCAN single point, 3 runs (16 atoms): from 8 s (120 k-points, spin-polarised, light settings) to 22 s (270 k-points) on 16 vCPUs, summing to 44 s.", "r²SCAN relaxation, 2 runs (16 atoms): 12 s (108 k-points, 4 steps) and 27 s (270 k-points, 5 steps) on 16 vCPUs (Intel Xeon).", "r²SCAN single point with band energies (16 atoms, 144 k-points, bands at 142 k-points): 17 s on 16 vCPUs (AMD EPYC).", "Together these used 32 vCPU-minutes."]}}